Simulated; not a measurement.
{"material": "amorphous As₃₇Se₃₄Te₂₉", "nominal_atomic_percent": {"As": 37.0, "Se": 34.0, "Te": 29.0}, "how_its_cells_were_made": "A learned potential (a NEP) cooled 6 melts of about 100 atoms (starting temperature 1200 K) at 0.7 K/ps, under 0.3 GPa, and another, PET-MAD, annealed them. VASP, in r²SCAN+rVV10 without spin, then relaxed each glass's atoms and volume at 0 K. The melts were cooled under a load, which was chosen to bring six trial glasses near their measured densities. So fast a quench leaves more disorder than a real glass has, and the composition may really crystallise or unmix.", "cell": "Number 3 of 6. One cell's values scatter about the glass's.", "atoms_in_the_cell": {"As": 36, "Se": 33, "Te": 28}, "structure": {"method": "A learned potential's quench, last relaxed in r²SCAN+rVV10 by our DFT code.", "cubic_cell_side_angstrom": 14.44, "positions_angstrom": {"As": [[1.34, 8.26, 1.64], [0.33, 5.08, 9.51], [5.53, 11.92, 12.38], [8.5, 5.06, 0.18], [5.61, 4.28, 9.2], [6.79, 0.91, 6.13], [8.13, 9.03, 4.85], [3.66, 2.73, 6.12], [14.35, 11.43, 11.92], [1.22, 8.56, 10.96], [13.78, 9.09, 6.83], [1.83, 0.56, 3.08], [12.86, 7.44, 3.48], [4.43, 4.09, 12.72], [1.34, 11.92, 0.97], [0.62, 1.03, 6.25], [6.51, 9.53, 8.89], [7.83, 2.64, 3.29], [14.03, 5.89, 13.36], [11.1, 1.38, 4.87], [13.0, 6.86, 5.98], [13.36, 1.81, 8.96], [11.4, 2.75, 13.5], [8.06, 11.22, 0.87], [12.49, 6.06, 9.4], [9.21, 14.16, 13.66], [9.04, 9.56, 8.72], [9.31, 12.96, 6.64], [4.97, 11.79, 3.05], [2.45, 14.06, 5.31], [6.3, 12.02, 8.64], [1.67, 8.2, 6.69], [9.3, 11.68, 2.94], [4.37, 1.97, 1.2], [8.32, 6.0, 10.63], [4.05, 10.4, 6.35]], "Se": [[6.04, 2.88, 14.2], [0.79, 5.99, 6.24], [5.68, 8.64, 6.81], [8.28, 0.34, 7.89], [5.02, 1.48, 7.66], [1.04, 13.11, 13.31], [1.87, 2.49, 7.71], [9.69, 8.49, 6.69], [8.51, 4.28, 12.32], [4.29, 2.83, 10.72], [11.17, 12.79, 1.91], [1.28, 6.14, 11.55], [4.33, 5.04, 6.54], [7.81, 3.54, 9.21], [12.03, 11.47, 12.48], [7.6, 3.18, 5.66], [5.53, 9.47, 12.4], [3.61, 12.81, 1.27], [9.1, 0.56, 3.81], [14.06, 3.21, 10.85], [6.23, 10.07, 1.93], [5.94, 6.32, 10.52], [0.47, 2.27, 4.17], [3.58, 10.08, 3.98], [0.08, 13.43, 2.43], [9.44, 1.86, 0.24], [12.94, 3.38, 7.16], [5.58, 12.25, 6.36], [11.52, 13.88, 6.27], [0.4, 6.31, 2.62], [5.64, 1.58, 3.25], [10.04, 11.77, 8.6], [7.79, 12.01, 11.49]], "Te": [[10.92, 1.24, 9.84], [10.87, 6.06, 0.91], [13.16, 2.44, 0.99], [10.33, 3.28, 6.62], [2.65, 4.03, 1.59], [3.66, 5.85, 4.19], [14.01, 12.91, 9.77], [0.64, 12.14, 5.53], [3.05, 9.29, 13.1], [8.68, 8.26, 12.23], [10.02, 9.17, 3.04], [13.78, 9.85, 3.31], [11.6, 4.04, 2.62], [12.04, 0.54, 12.25], [2.93, 7.98, 9.03], [7.9, 6.41, 4.83], [14.15, 8.45, 13.95], [4.15, 12.42, 10.14], [6.17, 5.7, 2.85], [7.1, 13.65, 0.78], [7.82, 0.15, 11.44], [11.87, 6.42, 11.93], [7.23, 7.31, 14.37], [12.35, 10.82, 0.7], [13.02, 8.62, 9.32], [2.21, 2.91, 13.47], [3.24, 6.78, 0.21], [1.51, 11.66, 8.1]]}}, "density": {"method": "The volume that VASP's r²SCAN+rVV10 gave after the learned potential's quench.", "known_error": "It was about 4% under the measured density in 32 chalcogenide glasses and films.", "g_per_cm3": 4.89}, "thermal_conductivity": {"method": "Calculated by the harmonic theory of Allen and Feldman, in r²SCAN+rVV10 without spin, by our plane-wave PAW DFT code. That relaxed the cell's atoms again at its volume, to 0.003 eV/Å, and found its force constants by perturbation theory, at 300 eV and Γ. They were interpolated to 4×4×4 wavevectors, with the long-ranged forces of the Born charges. A mode's diffusivity sums its couplings to the others by the heat flux, and we gave that sum's delta function a Gaussian's standard deviation of 0.35 meV, which is four spacings of the lower half of the modes. The modes have Bose–Einstein statistics, and the structure is frozen at every temperature. Anharmonicity, the long free paths of sound waves, any electrons' heat and a film's interfaces are left out.", "known_error": "It usually reads low, and it failed its check on changes. For about 35 chalcogenide glasses and films at room temperature, it gave a median of about 0.75 of the measured value, and 0.6 to 1.15 for eight in ten. Most bulk selenides read about 0.7, as did Ge₂Sb₂Te₅, the best-measured film, while one laboratory's films and two Te-rich glasses mostly read high. It followed the changes among bulk Ge–Ga–Se glasses, but among like tellurides it did worse than assuming none. Other temperatures are unchecked, and many such glasses soften or crystallise below 600 K.", "at_300_k_w_per_m_k": 0.129, "along_x_y_and_z_at_300_k_w_per_m_k": [0.122, 0.11, 0.156], "by_temperature_w_per_m_k": {"100 K": 0.12, "150 K": 0.125, "200 K": 0.128, "250 K": 0.129, "300 K": 0.129, "400 K": 0.13, "500 K": 0.13, "600 K": 0.131}}, "dielectric_response": {"method": "Perturbation theory in r²SCAN+rVV10 by our DFT code, on one shifted k-point, with the ions' part from the harmonic modes at Γ. One soft mode can dominate that part in a cell.", "known_error": "These weren't checked against measurements, and defect levels in a quenched cell's gap can inflate them. In 99 chalcogenide cells the electronic constant was a median 6% above that of a method in VASP, and the static one 9%. In this cell, the program warned that the k-points may be too few for this response.", "electronic_dielectric_constant": 11.6, "static_dielectric_constant": 19.9, "mean_born_charges_e": {"As": 1.48, "Se": -1.27, "Te": -0.41}}, "run_times": ["r²SCAN+rVV10 relaxation, perturbation theory with a field and Allen–Feldman sums in our DFT code (97 atoms): 1,090 s on 16 vCPUs (AMD EPYC)."]}